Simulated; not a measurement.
{"material": "amorphous SiO₂/largely crystalline HfO₂ with an oxide layer of 50% Tc and 50% Yb", "family": "dipole layers between amorphous silica and largely crystalline hafnia", "design": {"dopant": "Tc", "codopant": "Yb", "share": 50}, "added_cations_1e14_per_cm2": {"Tc": 3.63, "Yb": 3.63}, "method": "Learned potentials made this structure. NEP89 quenched the two films, and PET-MAD relaxed them, and then, with every mass set to 25 u, melted the middle of the stack at 5000 K, held it at 3200 K for 4.5 ps, cooled it to 1400 K in 9 ps and then to 100 K, and relaxed it. r²SCAN in VASP at 420 eV (PAW, Γ point, dipole correction) then relaxed it for up to 12 steps, towards 0.12 eV/Å. Atoms tagged 0 stayed where the potentials put them, and those tagged 2 moved as one body. A threshold shift is the vacuum step of a blank, which is the same stack with a layer of HfO₂, less this stack's. The learned potential is poor for open 4f shells, so it melted Lu in place of Yb, and only the DFT relaxation tells the two apart. There Yb is trivalent, with its 4f electrons held in the core, so their levels are left out of the gap. In trials with Tc alone, no chain of bonds joined the silica to the hafnia in 8 of 11 cells. The shift of such a cell is that of two separate faces with the oxide between them, and not of a bonded gate stack. Our DFT code has no PAW file of Eu, Gd or Yb with 4f in the core, so VASP calculated these cells. The undoped ones are our DFT code's.", "check_against_measurements": "This method missed its check: for six elements, differences between mean shifts were 0.32 V off, where 0.25 was allowed and predicting no change gives 0.44. That supports a large change's direction, and not its size. The other quantities are unchecked. No measured shift was compared for Tc. No measured shift was compared for Yb.", "limits": "There is no silicon channel, gate metal or fixed charge, and the layer was put at the interface by hand. The potentials have no explicit long-range electrostatics. PET-MAD's energies favour large dipoles more than r²SCAN's do, so it probably exaggerates differences between layers. The slab's free faces can set its gap. The melt's height is fixed by an assumed volume for each oxide, which the added thickness mostly repeats.", "note": "This is one small glass. Its step scatters from glass to glass by 0.6 to 1.2 V, depending on the layer, so only the mean of many is a prediction. A state's shares are of its weight inside VASP's PAW spheres, and another division would give other shares.", "zero_of_the_shifts": "The blank only adds HfO₂ to HfO₂, which should shift nothing, yet its vacuum step lies 0.26 ± 0.05 V from that of the stack with no layer, for an unknown cause. So the zero of these shifts is unsure by about that much, and those from the blank were mostly more negative than the measured ones.", "left_out_of_the_mean_because": "the gap was under 0.2 eV", "r2SCAN": {"vacuum_step_hafnia_less_silica_eV": 0.079, "slab_gap_eV": 0.053, "highest_filled_state_shares": {"O": 0.89, "Si": 0.0, "Hf": 0.06, "Tc": 0.02, "Yb": 0.04}, "lowest_empty_state_shares": {"O": 0.4, "Si": 0.01, "Hf": 0.0, "Tc": 0.58, "Yb": 0.0}, "threshold_shift_V": -1.623, "largest_force_left_eV_per_angstrom": 0.654, "dopants": {"Tc": {"effective_coordination_number": 3.9, "oxygen_bond_angstrom": 1.716, "share_of_its_oxygens_on_Si": 0.25, "share_of_its_oxygens_on_Hf": 0.19}, "Yb": {"effective_coordination_number": 4.25, "oxygen_bond_angstrom": 2.135, "share_of_its_oxygens_on_Si": 0.61, "share_of_its_oxygens_on_Hf": 0.28}}, "Si_O_Si_bridges": 37, "oxygens_on_one_Si": 22, "O_O_bonds": 0}, "structure_from_the_learned_potentials": {"cell_angstrom": [10.5, 10.5, 31.0], "elements": "O Si Si Si O O O Si O O O O O O O Si O O Si Si O O Si O O Si O O Si O Si O Si O Si O O O Si O O O O O Si Si O O O Si O O O O Si O O Si O O O O O Si O Si O Si Si Si O O O O O Hf O Hf O O Hf Hf Hf Hf Hf O O O Hf O O O O Hf O Hf O O O O O O O O O O O O O Hf O Hf Hf O Hf Hf O O O O Hf Hf O O O Hf O O Hf O Hf Hf Hf O O O Hf O O O O Hf O O O Tc O O O Tc Yb O O O O O O O O O Yb O O Tc O O O Yb O Yb O Tc", "tags": "1110101001101010110001001000111010000111111011110110101010000101001110101111211111112121212222212212122212221221222111112111222111222211221221211111111111111111111111111111", "positions_angstrom": [[0.567, 6.144, 15.473], [7.311, 8.524, 10.533], [1.894, 8.629, 12.245], [6.634, 8.382, 7.656], [6.867, 3.123, 13.553], [3.826, 2.789, 8.971], [6.698, 9.277, 11.772], [9.465, 2.589, 8.424], [0.504, 2.255, 7.96], [4.029, 7.865, 17.775], [1.036, 8.255, 10.866], [0.215, 10.23, 7.918], [5.964, 5.11, 17.902], [9.564, 5.928, 6.237], [3.221, 6.466, 15.222], [0.152, 10.073, 6.282], [10.105, 4.04, 12.279], [4.277, 3.704, 13.638], [8.408, 1.641, 5.988], [4.251, 2.934, 7.432], [5.741, 6.997, 7.658], [3.396, 3.422, 17.368], [5.97, 5.375, 7.579], [7.142, 5.053, 6.516], [6.427, 7.665, 20.014], [5.689, 0.572, 6.25], [8.088, 7.968, 7.113], [10.138, 7.206, 8.547], [0.131, 2.878, 11.271], [2.855, 5.728, 12.234], [6.653, 5.371, 10.486], [8.391, 1.663, 7.622], [2.766, 2.445, 10.198], [6.766, 9.087, 9.099], [2.854, 0.858, 6.295], [1.548, 0.157, 5.623], [4.211, 0.313, 5.58], [1.766, 1.112, 10.036], [10.202, 7.605, 10.155], [6.814, 6.952, 10.552], [5.259, 4.907, 11.259], [0.542, 0.837, 15.02], [1.549, 3.465, 10.628], [4.683, 4.481, 7.132], [1.634, 7.215, 15.064], [1.97, 4.023, 18.039], [2.414, 1.94, 13.857], [9.579, 2.477, 10.063], [3.076, 2.492, 6.37], [4.707, 0.654, 19.968], [7.874, 4.659, 11.202], [6.43, 4.784, 9.015], [8.939, 8.569, 10.48], [9.149, 4.119, 8.028], [7.008, 5.944, 17.015], [2.651, 0.53, 7.905], [9.988, 6.174, 10.849], [9.586, 7.378, 7.014], [9.504, 0.503, 5.589], [8.792, 3.213, 5.589], [6.974, 1.133, 5.399], [3.7, 2.263, 11.49], [6.045, 9.573, 6.744], [3.854, 2.165, 13.095], [5.433, 1.809, 7.286], [8.686, 4.574, 6.534], [0.227, 1.681, 12.346], [1.064, 0.951, 13.524], [9.169, 5.334, 11.94], [1.196, 0.878, 8.539], [7.811, 5.139, 15.924], [10.424, 8.464, 6.117], [6.922, 2.75, 19.602], [9.801, 5.342, 20.319], [1.365, 2.428, 21.928], [5.323, 3.172, 18.178], [10.085, 1.146, 23.786], [3.187, 3.558, 21.376], [4.83, 2.471, 22.062], [7.073, 5.326, 20.794], [1.288, 1.249, 20.008], [8.292, 6.714, 19.952], [8.303, 1.289, 20.212], [6.604, 9.111, 21.422], [6.585, 4.925, 25.174], [1.752, 5.588, 18.366], [4.836, 8.877, 25.539], [10.007, 2.399, 20.052], [4.836, 7.509, 24.069], [1.895, 3.263, 19.497], [3.081, 3.675, 23.589], [6.585, 6.393, 23.78], [10.088, 3.674, 23.592], [10.084, 4.924, 25.177], [3.083, 1.145, 23.783], [6.39, 3.584, 21.455], [4.832, 3.628, 25.539], [1.338, 8.874, 25.54], [4.917, 7.868, 21.997], [10.084, 6.393, 23.784], [10.115, 10.468, 19.652], [1.337, 3.627, 25.551], [1.334, 0.816, 25.601], [8.335, 0.82, 25.6], [1.477, 10.082, 12.819], [8.331, 6.072, 25.598], [6.592, 3.672, 23.591], [4.836, 0.818, 25.593], [4.59, 4.103, 19.866], [4.836, 2.259, 24.068], [6.592, 8.922, 23.586], [10.331, 3.787, 21.478], [1.334, 7.508, 24.066], [1.334, 6.07, 25.598], [8.336, 7.511, 24.066], [10.148, 9.175, 21.337], [4.79, 5.005, 22.084], [1.542, 4.935, 21.497], [6.57, 9.631, 16.69], [1.134, 7.67, 21.933], [10.085, 10.171, 25.172], [2.939, 8.662, 21.288], [1.687, 0.62, 18.049], [3.204, 6.72, 20.505], [3.087, 6.394, 23.784], [6.587, 10.174, 25.17], [10.087, 8.923, 23.585], [1.882, 8.417, 19.511], [5.086, 6.189, 20.557], [8.438, 10.347, 21.654], [1.334, 2.261, 24.075], [8.337, 2.263, 24.073], [3.084, 10.17, 25.17], [8.34, 3.628, 25.55], [3.371, 1.479, 20.438], [8.338, 7.816, 21.804], [3.084, 4.923, 25.175], [6.589, 1.145, 23.781], [5.023, 1.182, 18.478], [4.837, 6.07, 25.601], [8.338, 8.877, 25.542], [1.172, 6.457, 20.096], [3.084, 8.922, 23.584], [10.01, 7.828, 19.719], [5.238, 6.641, 13.405], [4.375, 5.328, 12.773], [4.467, 9.058, 15.167], [8.852, 6.0, 13.329], [4.34, 9.596, 20.186], [7.323, 2.298, 14.947], [9.562, 4.891, 14.934], [8.278, 2.667, 21.89], [8.234, 1.188, 17.667], [7.641, 9.674, 19.272], [1.46, 10.212, 21.432], [7.976, 6.814, 17.956], [9.316, 9.196, 16.954], [8.965, 2.749, 15.227], [4.826, 0.99, 13.464], [7.346, 0.64, 14.618], [1.935, 1.781, 16.31], [1.508, 7.632, 13.5], [6.149, 0.579, 20.831], [4.277, 7.653, 16.144], [5.922, 6.944, 16.103], [3.482, 8.692, 12.031], [0.904, 3.424, 16.953], [0.843, 9.163, 17.928], [1.907, 8.392, 16.147], [5.106, 9.489, 13.017], [6.199, 2.651, 16.272], [7.93, 10.0, 17.594]]}, "structure_after_r2SCAN": {"cell_angstrom": [10.5, 10.5, 31.0], "elements": "O Si Si Si O O O Si O O O O O O O Si O O Si Si O O Si O O Si O O Si O Si O Si O Si O O O Si O O O O O Si Si O O O Si O O O O Si O O Si O O O O O Si O Si O Si Si Si O O O O O Hf O Hf O O Hf Hf Hf Hf Hf O O O Hf O O O O Hf O Hf O O O O O O O O O O O O O Hf O Hf Hf O Hf Hf O O O O Hf Hf O O O Hf O O Hf O Hf Hf Hf O O O Hf O O O O Hf O O O Tc O O O Tc Yb O O O O O O O O O Yb O O Tc O O O Yb O Yb O Tc", "tags": "1110101001101010110001001000111010000111111011110110101010000101001110101111211111112121212222212212122212221221222111112111222111222211221221211111111111111111111111111111", "positions_angstrom": [[0.232, 6.41, 15.588], [7.29, 8.534, 10.539], [1.865, 8.556, 12.21], [6.634, 8.382, 7.656], [6.615, 3.152, 13.412], [3.826, 2.789, 8.971], [6.686, 9.314, 11.77], [9.465, 2.589, 8.424], [0.504, 2.255, 7.96], [3.813, 8.058, 17.71], [1.026, 8.195, 10.825], [0.215, 10.23, 7.918], [5.558, 5.044, 17.739], [9.564, 5.928, 6.237], [2.926, 6.478, 15.268], [0.152, 10.073, 6.282], [10.104, 3.996, 12.205], [4.109, 3.687, 13.715], [8.408, 1.641, 5.988], [4.251, 2.934, 7.432], [5.741, 6.997, 7.658], [3.048, 3.335, 17.147], [5.97, 5.375, 7.579], [7.142, 5.053, 6.516], [6.096, 7.591, 19.822], [5.689, 0.572, 6.25], [8.088, 7.968, 7.113], [10.138, 7.206, 8.547], [0.076, 2.852, 11.196], [2.748, 5.619, 12.228], [6.654, 5.385, 10.483], [8.391, 1.663, 7.622], [2.722, 2.48, 10.156], [6.766, 9.087, 9.099], [2.854, 0.858, 6.295], [1.548, 0.157, 5.623], [4.211, 0.313, 5.58], [1.789, 1.097, 10.031], [10.158, 7.576, 10.164], [6.77, 6.964, 10.575], [5.191, 4.919, 11.198], [0.331, 0.727, 14.838], [1.457, 3.466, 10.489], [4.683, 4.481, 7.132], [1.397, 7.297, 15.048], [1.652, 3.992, 17.831], [2.219, 1.942, 13.781], [9.496, 2.439, 10.033], [3.076, 2.492, 6.37], [4.374, 0.6, 19.806], [7.804, 4.652, 11.272], [6.43, 4.784, 9.015], [8.914, 8.577, 10.463], [9.149, 4.119, 8.028], [6.653, 5.85, 16.901], [2.651, 0.53, 7.905], [9.856, 6.201, 10.934], [9.586, 7.378, 7.014], [9.504, 0.503, 5.589], [8.792, 3.213, 5.589], [6.974, 1.133, 5.399], [3.615, 2.447, 11.494], [6.045, 9.573, 6.744], [3.67, 2.152, 13.08], [5.433, 1.809, 7.286], [8.686, 4.574, 6.534], [0.15, 1.592, 12.188], [0.938, 0.871, 13.387], [9.129, 5.275, 12.036], [1.196, 0.878, 8.539], [7.453, 5.04, 15.806], [10.424, 8.464, 6.117], [6.573, 2.68, 19.391], [9.471, 5.273, 20.17], [1.027, 2.347, 21.712], [5.0, 3.094, 18.033], [9.745, 1.05, 23.574], [2.855, 3.46, 21.194], [4.503, 2.364, 21.845], [6.72, 5.234, 20.558], [0.933, 1.174, 19.841], [7.966, 6.63, 19.809], [7.961, 1.219, 20.025], [6.254, 9.035, 21.232], [6.245, 4.829, 24.962], [1.46, 5.545, 18.182], [4.497, 8.781, 25.327], [9.663, 2.314, 19.879], [4.497, 7.413, 23.856], [1.507, 3.162, 19.233], [2.741, 3.578, 23.376], [6.245, 6.297, 23.568], [9.749, 3.578, 23.379], [9.745, 4.827, 24.965], [2.743, 1.049, 23.571], [6.051, 3.507, 21.278], [4.492, 3.532, 25.327], [0.998, 8.778, 25.328], [4.588, 7.748, 21.797], [9.744, 6.297, 23.572], [9.781, 10.378, 19.462], [0.997, 3.531, 25.339], [0.994, 0.72, 25.389], [7.995, 0.724, 25.388], [1.556, 10.076, 12.686], [7.992, 5.976, 25.386], [6.252, 3.576, 23.379], [4.496, 0.722, 25.381], [4.22, 3.995, 19.66], [4.496, 2.163, 23.855], [6.253, 8.826, 23.373], [9.996, 3.7, 21.288], [0.995, 7.412, 23.854], [0.994, 5.974, 25.386], [7.996, 7.414, 23.854], [9.805, 9.091, 21.161], [4.456, 4.89, 21.863], [1.221, 4.822, 21.259], [6.326, 9.612, 16.434], [0.8, 7.576, 21.725], [9.745, 10.074, 24.959], [2.617, 8.558, 21.138], [1.316, 0.557, 17.888], [2.878, 6.639, 20.321], [2.747, 6.298, 23.572], [6.248, 10.078, 24.958], [9.747, 8.827, 23.372], [1.6, 8.324, 19.32], [4.758, 6.113, 20.371], [8.089, 10.242, 21.425], [0.994, 2.165, 23.863], [7.997, 2.167, 23.861], [2.744, 10.074, 24.958], [8.0, 3.532, 25.338], [3.011, 1.413, 20.235], [7.998, 7.727, 21.606], [2.744, 4.827, 24.963], [6.249, 1.049, 23.568], [4.655, 1.101, 18.29], [4.497, 5.974, 25.389], [7.999, 8.781, 25.329], [0.851, 6.37, 19.931], [2.744, 8.826, 23.371], [9.695, 7.753, 19.529], [5.009, 6.458, 13.448], [4.269, 5.167, 12.69], [4.234, 9.085, 15.071], [8.83, 5.812, 13.472], [4.038, 9.548, 20.114], [7.084, 2.322, 14.8], [9.428, 4.891, 15.251], [7.932, 2.575, 21.677], [7.952, 1.151, 17.509], [7.308, 9.563, 19.026], [1.126, 10.105, 21.223], [7.656, 6.703, 17.808], [9.024, 9.139, 16.737], [8.72, 2.767, 15.12], [4.628, 0.96, 13.384], [7.123, 0.676, 14.418], [1.615, 1.716, 16.189], [1.341, 7.626, 13.461], [5.861, 0.511, 20.6], [3.977, 7.732, 16.094], [5.544, 6.898, 16.033], [3.467, 8.505, 12.063], [0.571, 3.509, 16.654], [0.471, 9.095, 17.83], [1.821, 8.508, 16.056], [5.044, 9.466, 12.995], [5.911, 2.596, 16.09], [7.655, 9.963, 17.39]]}, "run_times": ["melt and quench of 2 cells with the learned potential PET-MAD, 64 runs (172 atoms): 3,918 to 6,129 s each on 4 vCPUs (AMD EPYC).", "r²SCAN relaxation in VASP, 125 runs (172 atoms): 1,512 to 23,569 s each on 16 vCPUs (AMD EPYC, Intel Xeon).", "HSE06 single point in VASP, 4 runs (172 atoms): 1,584 to 2,868 s each on 16 vCPUs (AMD EPYC).", "r²SCAN relaxation in VASP, with no result as it passed its time limit, 2 runs: 24,004 s each on 16 vCPUs (AMD EPYC)."]}